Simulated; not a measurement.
{"formula": "Bi2GaS4Cl", "space_group": "C2/m", "property": "effective masses", "method": {"name": "r²SCAN+rVV10 without spin–orbit coupling or phonons, as the bare bands' conductivity masses, averaged over each edge's carriers at 300 K", "program": "The DFT code and BoltzTraP2 26.3.1", "known_error": "Without spin–orbit coupling, masses in compounds of Tl, Pb, Bi, Po or At can be far off, and in our tests on two lead chalcogenides were about four times the measured ones or more."}, "notes": ["A carrier's mass is the harmonic mean over directions.", "The distance to the next band is the least at one k-point, among the states within 0.1 eV of the edge.", "Spin–orbit coupling on its heavy atoms can change the masses markedly.", "Coordinates of k are in the reciprocal axes of the conventional cell.", "The remaining notes are on the crystal's structure and ground state.", "Without spin–orbit coupling, the gap in r²SCAN+rVV10 of a compound of Pb, Bi or Po can be far wider than the real one, as it is in PbTe and Bi₂Te₃.", "With spin–orbit coupling a gap in r²SCAN+rVV10 is usually too narrow, so it needn't be nearer the real one than the gap without."], "values": {"electron_mass_mₑ": 0.34, "electron_masses_by_direction_mₑ": {"along b": 0.22, "at 13° from the normal to the ab plane": 0.44, "at 13° from a": 0.48}, "electron_mass_within_layers_mₑ": 0.3, "electron_density_of_states_mass_mₑ": 0.56, "effective_density_of_conduction_states_at_300_K_per_cm3": 1e+19, "conduction_bottom_at": "near k = (0.37, 0, −0.35)", "distance_to_the_next_conduction_band_eV": 1.06, "hole_mass_mₑ": 0.85, "hole_masses_by_direction_mₑ": {"at 4° from [101]": 0.58, "along b": 0.64, "at 16° from [10−1]": 4.8}, "hole_mass_within_layers_mₑ": 0.61, "hole_density_of_states_mass_mₑ": 1.2, "effective_density_of_valence_states_at_300_K_per_cm3": 3.4e+19, "valence_top_at": "Γ", "distance_to_the_next_valence_band_eV": 0.19}, "structure": {"cell": {"a": 12.059, "b": 3.823, "c": 8.806, "beta": 117.21}, "sites": [["Bi", "4i", 0.2019, 0, 0.7414], ["Ga", "2a", 0, 0, 0], ["S", "4i", 0.1558, 0, 0.293], ["S", "4i", 0.3855, 0, 0.0593], ["Cl", "2d", 0, 0.5, 0.5]], "relaxed_in": "r²SCAN+rVV10", "starting_structure": "a calculated one from the Open Quantum Materials Database"}, "ground_state": {"method": "r²SCAN+rVV10", "program": "dft", "energy_above_hull_meV_per_atom": 36, "magnetic_order": "none"}, "run_times": {"this_property": ["r²SCAN+rVV10 single point with band energies, 2 runs (8 atoms, 54 k-points): 6 s (bands at 1 k-point) and 22 s (bands at 85 k-points) on 4 vCPUs (Intel Xeon).", "r²SCAN+rVV10 single point with band energies, 4 runs (8 atoms, 54 k-points): from 6 s (bands at 263 k-points) to 9 s (bands at 320 k-points) on 16 vCPUs (Intel Xeon), summing to 29 s.", "BoltzTraP2, band interpolation and Boltzmann transport (8 atoms, 4 bands, 604 irreducible k-points): 10 s on 4 vCPUs (Intel Xeon).", "Together these used 10 vCPU-minutes."]}}